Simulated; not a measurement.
{"formula": "Zr2Ag2Zn15", "space_group": "R-3m", "property": "relaxed structure and formation energy", "method": {"name": "r²SCAN", "program": "dft", "known_error": "On alloys and other crystals with few anions or none in our tests, it missed measured formation enthalpies by 0.05 eV per atom and volumes by 1.5% on average. Its competing phases and elements may have used any of our builds. Put on one zero, their energies agreed within 0.13 meV per atom in nine of ten, but about one magnetic run in fifty ended in another state."}, "notes": ["A learned potential took the relaxation's first steps, and DFT finished it. No distortion of lower symmetry was looked for, except any that an order of spins or orbitals brings, so the crystal may be unstable against one.", "The hull is built from a list of measured and predicted phases of these elements, in the same method. Most of those were relaxed by a learned potential and then loosely by DFT, which in a few left the potential's cell as it was.", "In our tests the cohesive energies of 22 transition metals missed by 0.4 eV per atom on average, and a compound carries its elements' errors in proportion.", "The states at the Fermi level are averaged over about 0.1 eV.", "A label such as Zn1 counts that element's sites, in the structure's order.", "The formation energy is relative to ω-Zr (lower in r²SCAN than its usual form), fcc Ag and hcp Zn.", "Our list of phases has no other structure of this formula, so none was compared."], "values": {"formation_energy_eV_per_atom": -0.178, "energy_above_hull_meV_per_atom": 8, "cohesive_energy_eV_per_atom": 2.24, "band_gap_eV": 0.0, "states_at_fermi_level_per_eV_per_atom": 0.27, "unenhanced_sommerfeld_coefficient_mJ_per_K2_per_mol_of_atoms": 0.64, "density_g_per_cm3": 8.02, "volume_Å3_per_atom": 15.03, "magnetic_order": "none", "dimensions_of_bonding": 3, "is_polar": false, "nearest_neighbours_Å": {"Zn–Zn": 2.47, "Ag–Zn": 2.65, "Zr–Zn": 3.03}, "neighbours": {"Zr": "18 Zn at 3.03 to 3.41 Å and 1 Ag at 3.04 Å", "Ag": "12 Zn (3 at 2.65, 3 at 2.80 and 6 at 3.00 Å), 1 Ag at 2.77 Å and 1 Zr at 3.04 Å", "Zn1": "8 Zn (4 at 2.53 and 4 at 2.59 Å), 2 Ag at 2.65 Å and 2 Zr at 3.41 Å [icosahedron]", "Zn2": "8 Zn at 2.53 to 2.70 Å, 2 Ag at 3.00 Å and 2 Zr at 3.08 Å", "Zn3": "8 Zn at 2.47 to 2.70 Å, 1 Ag at 2.80 Å and 3 Zr (1 at 3.03, 1 at 3.27 and 1 at 3.37 Å) [distorted icosahedron]"}, "shortest_distances_of_other_pairs_Å": {"Zr–Zr": 3.98}, "lowest_mixture_of_other_formulas": [{"formula": "Zr5Zn39", "space_group": "C2/m", "share_of_atoms": 0.731, "formation_energy_eV_per_atom": -0.203, "structure_is_from": "the Materials Project"}, {"formula": "Ag2Zn", "space_group": "P-62m", "share_of_atoms": 0.158, "formation_energy_eV_per_atom": -0.038, "structure_is_from": "Alexandria"}, {"formula": "ZrZn4", "space_group": "Fm-3m", "share_of_atoms": 0.111, "formation_energy_eV_per_atom": -0.284, "structure_is_by_analogy": true}], "energy_above_that_mixture_meV_per_atom": 8}, "structure": {"cell": {"a": 8.785, "c": 12.821}, "sites": [["Zr", "6c", 0, 0, 0.3447], ["Ag", "6c", 0, 0, 0.1079], ["Zn", "9d", 0.5, 0, 0.5], ["Zn", "18f", 0.3026, 0, 0], ["Zn", "18h", 0.1602, 0.8398, 0.4854]], "relaxed_in": "r²SCAN", "before_relaxation": {"source": "a calculated one from the Alexandria database", "space_group": "R-3m", "cell": {"a": 8.896, "c": 12.999}, "sites": [["Zr", "6c", 0, 0, 0.3461], ["Ag", "6c", 0, 0, 0.109], ["Zn", "9d", 0.5, 0, 0.5], ["Zn", "18f", 0.303, 0, 0], ["Zn", "18h", 0.1599, 0.8401, 0.4848]]}}, "notes_on_the_results": {"notes": ["The relaxed crystal is itself among the listed phases, one from Alexandria.", "No lower state came from starting with parallel or opposed spins.", "Its electrons could fill whole bands, but these overlap the next by at least 0.70 eV."]}, "run_times": {"relaxation_and_ground_state": ["The learned potential PET-MAD, first guess at the structure, which DFT may not use (19 atoms): 15 s on 4 vCPUs (Intel Xeon).", "r²SCAN single point, 12 runs: from 7 s (19 atoms, 128 k-points, light settings) to 2.1 min (38 atoms, 64 k-points, spin-polarised, light settings) on 4 vCPUs, summing to 8.6 min.", "r²SCAN relaxation (19 atoms, 175 k-points, 5 steps): 41 s on 4 vCPUs (Intel Xeon 6975P-C).", "r²SCAN single point with band energies (19 atoms, 175 k-points, bands at 98 k-points): 30 s on 4 vCPUs (AMD EPYC 9R45).", "Together these used 40 vCPU-minutes."]}}